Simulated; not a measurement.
{"formula": "Zr2TaMn", "space_group": "P4mm", "property": "magnetic ground state among collinear orders", "method": {"name": "r²SCAN", "program": "dft", "known_error": "On metals of V to Ni other than oxides and halides in our tests, it told rightly whether a magnet has a net moment or is an antiferromagnet in 82 of 96, made strong magnets' net moments 14% too large on average, and gave moments to 13 of 22 that have no magnetic order. Its competing phases and elements may have used any of our builds. Put on one zero, their energies agreed within 0.13 meV per atom in nine of ten, but about one magnetic run in fifty ended in another state."}, "notes": ["The values leave out spin–orbit coupling."], "values": {"magnetic_order": "none", "kind_of_order_is_decided_in_this_method": true, "net_moment_μB_per_formula_unit": 0.0}, "structure": {"cell": {"a": 3.138, "c": 7.454}, "sites": [["Zr", "1a", 0, 0, 0], ["Zr", "1b", 0.5, 0.5, 0.3089], ["Ta", "1a", 0, 0, 0.5896], ["Mn", "1b", 0.5, 0.5, 0.7733]], "relaxed_in": "r²SCAN", "starting_structure": "a calculated one from the Alexandria database"}, "ground_state": {"method": "r²SCAN", "program": "dft", "energy_above_hull_meV_per_atom": 146}, "notes_on_the_results": {"notes": ["This is the lowest state found from 11 collinear starts. With the two compared states relaxed and with the full k-points, this state lies 18.7 meV per Mn below parallel spins. Of the final runs with clear moments, the lowest is antiferromagnetic, with moments of up to 2.7 μB, and lies 14.6 meV per Mn above the ground state."]}}